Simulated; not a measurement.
{"formula": "Ba3Zn4Ge2", "space_group": "C2/m", "property": "magnetic ground state among collinear orders", "method": {"name": "r²SCAN", "program": "dft", "known_error": "On metals with no moment on V to Ni or in an f shell in our tests, it told rightly whether a magnet has a net moment or is an antiferromagnet in 4 of 7, gave moments to 7 of 18 that have no magnetic order, and made weak magnets' moments several times too large. Its competing phases and elements may have used any of our builds. Put on one zero, their energies agreed within 0.13 meV per atom in nine of ten, but about one magnetic run in fifty ended in another state."}, "notes": ["The moments are spins alone, and a site's is that within a sphere whose radius is about 0.4 of its atom's shortest bond.", "A label such as Ba1 counts that element's sites, in the structure's order.", "The polarisation is averaged over about 0.1 eV."], "caution": "Some of these results are doubtful; see the notes after them.", "structure": {"cell": {"a": 12.468, "b": 4.407, "c": 9.213, "beta": 96.99}, "sites": [["Ba", "2a", 0, 0, 0], ["Ba", "4i", 0.3361, 0, 0.3384], ["Zn", "4i", 0.0572, 0, 0.3849], ["Zn", "4i", 0.2779, 0, 0.9374], ["Ge", "4i", 0.3874, 0, 0.7212]], "relaxed_in": "r²SCAN", "starting_structure": "a calculated one from the Alexandria database"}, "values": {"magnetic_order": "ferromagnetic", "kind_of_order_is_decided_in_this_method": false, "net_moment_μB_per_formula_unit": 0.76, "magnetisation_T": 0.035, "site_moments_μB": {"Ba1": 0.07, "Ba2": 0.04, "Zn2": 0.03}, "spin_polarisation_at_fermi_level_percent": 9, "list_of_orders": [{"order": "parallel spins", "energy_meV_per_magnetic_atom": 0}, {"order": "no moments", "energy_meV_per_magnetic_atom": 6.1}]}, "ground_state": {"method": "r²SCAN", "program": "dft", "energy_above_hull_meV_per_atom": 42}, "notes_on_the_results": {"notes": ["By their coarse meshes of k-points, the list's energies can be several meV off.", "The magnetic order is undecided, since no order with opposed spins was tried. The values are for parallel spins. DFT often gives a metal weak moments that the real one lacks, so this one's may not be real.", "This is the lowest state found from two collinear starts. The list's distances and energies, per Ba, are from rougher runs with fewer k-points, on the structure relaxed from parallel spins. With the two compared states relaxed and with the full k-points, the best other state lies 4.0 meV per Ba higher. Most of the moment lies outside the spheres of the atoms that count as magnetic, so these energies aren't couplings between those atoms' spins."]}}